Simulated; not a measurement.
{"formula": "LiAl(NH2)4", "space_group": "P2_1/c", "property": "point defect", "of": {"defect": "interstitial H"}, "method": {"name": "r²SCAN+rVV10 supercell at one k-point, searched from several starting structures in PBEsol, corrected for its size, and set against HSE06's band edges", "program": "VASP 6.6.1, with our DFT code for the band edges and the permittivity, and pydefect 0.10.1 for the correction"}, "notes": ["Charges from +1 to −1 were calculated, in a supercell of 112 atoms whose images lie 10.1 Å apart. There, at one mean-value k-point, away from Γ, VASP relaxed eleven defect structures with PBEsol, and then, with r²SCAN+rVV10, the best at each charge that the defect held. A relaxation stops, often at its first step in the second functional, once it is predicted to gain under 4 meV more in the first or 8 meV in the second, and that gain is counted. One that runs out of steps may have up to 50 meV left. The size correction (after Kumagai and Oba) uses a static permittivity of 3.7 to 4.4 by axis.", "Only its likeliest places were calculated, so a lower one may have been missed. Only the nearest neighbours are listed, so longer bonds may be left out.", "The remaining notes are on the crystal's structure and ground state.", "The gap in r²SCAN+rVV10 is typically 20 to 30% too narrow, by our tests."], "caution": "Some of these results are doubtful; see the notes after them.", "values": {"stable_charges": null, "transition_levels": null, "formation_energy_with_fermi_level_at_valence_band_top_eV": null, "formation_energy_with_fermi_level_in_mid_gap_eV": null}, "structure": {"cell": {"a": 7.173, "b": 7.07, "c": 11.601, "beta": 126.99}, "sites": [["Li", "4e", 0.1507, 0.0384, 0.3772], ["Al", "4e", 0.3631, 0.7373, 0.3569], ["N", "4e", 0.2063, 0.5404, 0.2252], ["N", "4e", 0.2578, 0.7409, 0.969], ["N", "4e", 0.2618, 0.5381, 0.75], ["N", "4e", 0.3113, 0.2382, 0.017], ["H", "4e", 0.1023, 0.6953, 0.4274], ["H", "4e", 0.1421, 0.5592, 0.6422], ["H", "4e", 0.2088, 0.5474, 0.1385], ["H", "4e", 0.2368, 0.2498, 0.5686], ["H", "4e", 0.2461, 0.115, 0.9605], ["H", "4e", 0.2525, 0.0942, 0.7633], ["H", "4e", 0.3657, 0.7203, 0.5742], ["H", "4e", 0.3913, 0.038, 0.2605]], "relaxed_in": "r²SCAN+rVV10", "starting_structure": "a calculated one from the Open Quantum Materials Database"}, "ground_state": {"method": "r²SCAN+rVV10", "program": "our DFT code", "energy_above_hull_meV_per_atom": 0, "magnetic_order": "none"}, "notes_on_the_results": {"notes": ["The band edges are HSE06's, by our DFT code, 5.0 eV apart. Aligned by the mean electrostatic potential, HSE06's valence-band top lies 0.69 eV below r²SCAN+rVV10's, and its conduction-band bottom 0.38 eV above r²SCAN+rVV10's, whose gap is 3.94 eV with the supercell's settings. Unless it is said below, a deep level stays put while those edges move, so its depth changes by that edge's shift.", "The defect's levels aren't settled, since at a charge of +1 a run didn't finish or didn't settle.", "The study goes on without counting those runs of the defect, so none of the numbers below is settled. As the Fermi level rises through the gap, the defect's charge goes from +1 to −1. (+1/−1) lies 3.84 eV above the valence-band top and 1.17 eV below the conduction-band bottom. It takes more than one electron at once (negative U), and there the charge 0 lies 0.95 eV higher. A missing state could only deepen the acceptor level.", "At a charge of +1, it has 1 N at 1.03 Å, and one H atom has moved 0.9 Å away from it. At a charge of −1, it has 3 H at 1.63 to 1.82 Å and 1 Al at 1.79 Å.", "Formation energy, not settled: 0.13 eV with the Fermi level in mid-gap (−2.37 eV at the valence-band top and 0.30 eV at the conduction-band bottom), with a chemical potential, counted from the element at 0 K, of −0.15 eV for H, in equilibrium with N₂ gas at 1000 K and 1 bar, solid AlN from the Materials Project and solid LiNH₂ from the Materials Project. By these energies the crystal can't form from H₂ and N₂ at 1000 K and 1 bar (−0.71 eV for H and −1.03 eV for N), so the growth that needs the least of those gases is taken, whether or not it is the best. Where the energy is below zero, the defect would form until it had moved the Fermi level. From H₂ gas at 1000 K and 1 bar, whatever else that would form, H⁺ costs −1.81 eV with the Fermi level at the valence-band top.", "At a charge of +1 at least one starting structure didn't settle, or rearranged the whole cell, and is left out.", "The remaining notes are on the crystal's structure and ground state.", "Learned potentials relaxed some other structures of this formula and put them higher, and DFT didn't calculate them, so one may still be lower."], "on_the_method": {"known_error": "This sort of defect wasn't checked systematically, but donors' levels deeper than 0.1 eV were 0.4 eV from measured ones on average, and anion vacancies' 0.6 eV; formation energies were 0.5 eV off for Schottky and Frenkel pairs, nearly all in halides, and a like calculation of neutral oxygen vacancies was 0.8 eV off."}}, "run_times": {"this_property": ["Our DFT code, r²SCAN single point, 2 runs (56 atoms): 7 s (96 k-points) and 12 s (24 k-points) on 16 vCPUs.", "Our DFT code, r²SCAN single point with band energies, 3 runs (56 atoms): from 5 s (24 k-points, bands at 5 k-points) to 14 s (48 k-points, bands at 4 k-points) on 16 vCPUs, summing to 28 s.", "Our DFT code, HSE06 single point (56 atoms, 12 k-points): 1.9 min on 16 vCPUs (Intel Xeon).", "Our DFT code, r²SCAN DFPT Γ-point phonons, permittivity and Born charges with their ground state (56 atoms, 24 k-points, further k-points of its own for the field's response): 1.9 min on 16 vCPUs (Intel Xeon).", "pydefect, finite-size charge corrections, 16 runs: 2 to 3 s each on 4 vCPUs (AMD EPYC), summing to 37 s.", "Its runs, timed or not, include those on the perfect crystal, and any on an element, but not those behind its hull of competing phases."]}}